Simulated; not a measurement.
{"formula": "C14H10F2O4S2", "space_group": "P-1", "property": "effective masses", "method": {"name": "r²SCAN+rVV10 without spin–orbit coupling or phonons, as the bare bands' conductivity masses, averaged over each edge's carriers at 300 K", "program": "The DFT code and BoltzTraP2 26.3.1"}, "notes": ["A carrier's mass is the harmonic mean over directions.", "The distance to the next band is the least at one k-point, among the states within 0.1 eV of the edge.", "A density-of-states mass gives the effective density of states at 300 K, and can lie under the conductivity mass where a band isn't parabolic.", "Values are capped at 50 mₑ. A heavier mass is only rough, and the interpolation's noise can make it far too light.", "Coordinates of k are in the reciprocal axes of the conventional cell.", "The remaining notes are on the crystal's structure and ground state.", "In a crystal of molecules, the gap in r²SCAN+rVV10 was typically 35 to 45% narrower than by G₀W₀ in our tests."], "structure": {"cell": {"a": 6.697, "b": 10.086, "c": 10.554, "alpha": 101.58, "beta": 104.42, "gamma": 99.44}, "sites": [["C", "2i", 0.0732, 0.444, 0.1564], ["C", "2i", 0.1673, 0.4361, 0.2989], ["C", "2i", 0.25, 0.0068, 0.1262], ["C", "2i", 0.2554, 0.7973, 0.6479], ["C", "2i", 0.2571, 0.8973, 0.3133], ["C", "2i", 0.2681, 0.8529, 0.4351], ["C", "2i", 0.2687, 0.3519, 0.7139], ["C", "2i", 0.2856, 0.8769, 0.0941], ["C", "2i", 0.2884, 0.814, 0.2027], ["C", "2i", 0.3048, 0.6659, 0.2002], ["C", "2i", 0.3234, 0.6985, 0.5723], ["C", "2i", 0.3301, 0.7317, 0.4493], ["C", "2i", 0.3662, 0.3256, 0.8484], ["C", "2i", 0.4125, 0.6512, 0.3446], ["H", "2i", 0.0965, 0.6005, 0.8807], ["H", "2i", 0.0801, 0.4801, 0.3661], ["H", "2i", 0.102, 0.2999, 0.674], ["H", "2i", 0.1499, 0.391, 0.0878], ["H", "2i", 0.1679, 0.3295, 0.3052], ["H", "2i", 0.285, 0.4635, 0.7236], ["H", "2i", 0.3106, 0.8305, -0.0004], ["H", "2i", 0.3024, 0.3764, 0.9256], ["H", "2i", 0.3383, 0.2136, 0.8412], ["H", "2i", 0.3745, 0.6106, 0.6034], ["O", "2i", 0.0949, 0.5871, 0.1523], ["O", "2i", 0.368, 0.295, 0.6162], ["O", "2i", 0.3838, 0.5095, 0.3459], ["O", "2i", 0.4106, 0.6146, 0.1073], ["S", "2i", 0.2012, 0.931, 0.5752], ["S", "2i", 0.2187, 0.0553, 0.2851], ["F", "2i", 0.2374, 0.0961, 0.0486], ["F", "2i", 0.2353, 0.8021, 0.7714]], "relaxed_in": "r²SCAN+rVV10", "starting_structure": "a measured one from the Crystallography Open Database"}, "values": {"electron_mass_mₑ": 13, "electron_masses_by_direction_mₑ": {"at 8° from a": 5.8, "at 20° from b": 24, "at 10° from the normal to the ab plane": 46}, "electron_density_of_states_mass_mₑ": 7.9, "effective_density_of_conduction_states_at_300_K_per_cm3": 5.6e+20, "conduction_bottom_at": "zone-boundary point k = (0, 0.5, −0.5)", "distance_to_the_next_conduction_band_eV": 0.08, "hole_mass_mₑ": 9.8, "hole_masses_by_direction_mₑ": {"along [101]": 4.1, "at 23° from a": 20, "normal to the ac plane": "over 50"}, "hole_density_of_states_mass_mₑ": 7.5, "effective_density_of_valence_states_at_300_K_per_cm3": 5.1e+20, "valence_top_at": "zone-boundary point k = (−0.5, 0.5, 0.5)", "distance_to_the_next_valence_band_eV": 0.09}, "ground_state": {"method": "r²SCAN+rVV10", "program": "dft", "energy_above_hull_meV_per_atom": 350, "magnetic_order": "none"}, "notes_on_the_results": {"notes": ["Holes, whose edge lies at the zone-boundary point k = (−0.5, 0.5, 0.5): 4.06 mₑ along [101], 19.7 at 23° from a and 130 normal to the ac plane, with a harmonic mean of 9.85. Their density-of-states mass, with all bands and valleys, is 7.48 mₑ. At the edge's own wavevector, the next band lies 0.22 eV lower. Among the states within 0.1 eV of the edge, that vertical distance falls to about 0.09 eV.", "The remaining notes are on the crystal's structure and ground state.", "Its volume ends 6% smaller than in the measured structure from which it began. The calculation leaves out thermal and zero-point expansion."], "on_the_method": {"known_error": "We have no test on crystals of molecules or on bands as narrow as its electrons' and holes', whose masses depend strongly on the functional, and whose real carriers often hop as small polarons."}}, "run_times": {"this_property": ["r²SCAN+rVV10 single point with band energies, 5 runs (64 atoms, 16 k-points): from 17 s (bands at 14 k-points) to 3.4 min (bands at 320 k-points) on 16 vCPUs (Intel Xeon), summing to 8.8 min.", "BoltzTraP2, band interpolation and Boltzmann transport (64 atoms, 4 bands, 323 irreducible k-points): 3 s on 4 vCPUs (AMD EPYC).", "Together these used 2.3 vCPU-hours."]}}